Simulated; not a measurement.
{"formula": "Rb3CrF7", "space_group": "P4/mbm", "property": "orbital make-up of the electronic states", "method": {"name": "r²SCAN+U (U = 1 eV on Cr), with Löwdin's projections of the states", "program": "our DFT code", "known_error": "In our tests on eleven compounds of Cr to Ni, VASP's U, which acts on other orbitals than our DFT code's, gave the d states 1 to 9 points more of the valence edge, in one made the lowest empty state another band's, and moved the d states' centre up by up to 0.4 eV and the anion's p down by up to 0.6 in the five where those were compared, while another choice of orbitals often changes a share by 10 to 60% of itself."}, "notes": ["Our DFT code projects the states on free atoms' orbitals, made orthogonal by Löwdin's method, and our own script averages over energy, so counts and shares are approximate.", "A shell's centre is the mean energy of the middle 80% of its filled states, over all its element's atoms, and its marks are the means around their 10% and 90% points. Its count includes its share of the bonds, so a formally empty shell has one too.", "What a shell has below the lowest energy that is counted, as in the 2s bands of N, O and F, is left out, so its count can be short.", "Energies are from the valence-band top, and states are counted down to −12 eV, or −17 for Rb 4p. A shell may have gaps between its marks, so its centre is a mean and needn't be a level. Weight in a distant band can pull a mark far out, and the centre too.", "The U lowers the filled states of the shell that it acts on and raises the empty ones, so these figures depend on its size.", "The shares of the highest filled and the lowest empty state are means over any states that are degenerate with them. Those within 0.3 eV can differ, since a flatter band nearby can outweigh that state.", "The rest of the states lies in shells that aren't named, such as most elements' outer s, or in no orbital, as between the atoms. Most metals' empty p shells aren't projected on, so their neighbours' counts and shares take in part of that weight.", "These states are calculated without spin–orbit coupling, which would split Rb 4p.", "The remaining notes are on the crystal's structure and ground state.", "In our tests on five chlorides and bromides, the gap in r²SCAN with a U was up to 1.5 eV too narrow. We have tested no fluoride, whose gap may be several eV too narrow.", "r²SCAN+U can choose the wrong magnetic order, or give one to a crystal that really has none."], "caution": "The crystal's structure or ground state is in some doubt; see the notes after the results.", "structure": {"cell": {"a": 8.054, "c": 5.835}, "sites": [["Rb", "2a", 0, 0, 0], ["Rb", "4h", 0.1909, 0.6909, 0.5], ["Cr", "2d", 0, 0.5, 0], ["F", "2b", 0, 0, 0.5], ["F", "4g", 0.1632, 0.6632, 0], ["F", "8k", 0.3891, 0.8891, 0.2222]], "relaxed_in": "r²SCAN+U (U = 1 eV on Cr)", "starting_structure": "a measured one from the Crystallography Open Database"}, "values": {"filled_shells": {"Rb 4p": {"electrons_per_atom": 6.0, "centre_eV": -7.88, "lower_mark_eV": -8.1, "upper_mark_eV": -7.4}, "Cr 3d": {"electrons_per_atom": 3.7, "centre_eV": -3.42, "lower_mark_eV": -5.1, "upper_mark_eV": -0.2}, "F 2p": {"electrons_per_atom": 5.6, "centre_eV": -2.71, "lower_mark_eV": -4.7, "upper_mark_eV": -0.3}}, "shares_within_0.3_eV_of_the_valence_band_top_percent": {"F 2p": 84, "Cr 3d": 13, "the rest": 4}, "shares_within_0.3_eV_of_the_conduction_band_bottom_percent": {"Cr 3d": 70, "F 2p": 26, "the rest": 4}, "shares_of_the_highest_filled_state_percent": {"F 2p": 97, "the rest": 3}, "shares_of_the_lowest_empty_state_percent": {"Cr 3d": 70, "F 2p": 25, "the rest": 5}}, "ground_state": {"method": "r²SCAN+U", "program": "our DFT code", "energy_above_hull_meV_per_atom": 2, "magnetic_order": "antiferromagnetic", "kind_of_order_is_decided_in_this_method": false}, "notes_on_the_results": {"notes": ["The highest energy at which Rb 4p holds most of the states is −7.50 eV, and the next band begins 2.20 eV above that.", "The remaining notes are on the crystal's structure and ground state.", "The magnetic order is undecided, since the lowest states are too close to rank with confidence.", "The electrons with a U may settle in several states, and this is the lowest that a search found in this cell."]}, "run_times": {"this_property": ["Our DFT code, r²SCAN+U single point with density of states (22 atoms, 45 k-points, 490-point k-mesh for the density of states, spin-polarised): 1.9 min on 16 vCPUs (Intel Xeon)."]}}